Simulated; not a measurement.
{"formula": "HfSiO4", "space_group": "I4_1/amd", "property": "a dopant's or impurity's charge states, levels and formation energy", "of": {"defect": "Sn on Hf's site"}, "series": ["Guests on Hf's site in HfSiO4 (I4_1/amd)", "Sn on Hf's site in different crystals"], "results": {"r²SCAN": {"method": {"name": "r²SCAN supercell at one k-point, searched from several starting structures in PBEsol, corrected for its size, and set against HSE06's band edges, with the energies of the states that are stable or nearly so from a larger supercell of 252 atoms", "program": "VASP 6.6.1 for the supercells and the alignment of the band edges, and our DFT code for the host's permittivities, gap in HSE06 and competing phases, with our own scripts for the search, the relaxations and the size correction", "known_error": "As it's run here, against 16 measured levels of s and p elements on a site (12 in Si or Ge), this method was 0.09 eV off on average, or 7% of the gap (34% at worst), where guessing mid-gap is 31% off. That passed our mark. It gave no value for 2 more. The tests of the method as it's run here weren't blind: the calculation, and our rules for which values count, were refined after results on those cases had been seen, though nothing was fitted to them. Formation energies were checked only for 8 interstitial 3d metals in Si, and were 0.43 eV (16%) from measured ones on average, and mostly too low.", "formation_energies": "They are VASP's, all lowered by 0.25 eV, which is our DFT code's difference from it on single points at a charge of 0, each with its own elements. That is because VASP's PAW files here are lighter. At a charge of −2 the shifted energy still lies about 0.19 eV below our DFT code's."}, "values": {"host_band_gap_in_HSE06_eV": 7.25, "stable_charges": [0, -2], "further_charges_may_be_stable": true, "transition_levels": [{"charges": "0/-2", "above_valence_band_eV": 5.09, "below_conduction_band_eV": 2.16}], "formation_energy_with_fermi_level_at_valence_band_top_eV": {"0": 0.82, "-1": 5.95, "-2": 11.0}, "formation_energy_with_fermi_level_in_mid_gap_eV": 0.82, "growth_for_these_energies": {"favours_the_defect": "most", "chemical_potentials_from_elements_at_0_K_eV": {"Sn": -3.41, "Hf": -9.45}, "in_equilibrium_with": ["solid SnO₂ from the Materials Project", "solid SiO₂ from the Materials Project"]}, "capture_of_a_carrier": {"charge_before": -2, "captures": "hole", "zero_phonon_line_eV": 5.05, "relaxation_energy_eV": 1.15, "mean_phonon_energy_meV": 76, "huang_rhys_factor": 15.1, "classical_barrier_to_nonradiative_capture_eV": 3.31, "emission_peak_if_radiative_eV": 3.9, "emission_width_at_300_K_eV": 0.74}}, "bader_charges": {"method": "Bader's partition of r²SCAN's density in our DFT code, on VASP's structures and spins, in units of e. They are usually much smaller than formal charges.", "by_the_cell's_charge": {"0": {"guest": 2.7, "atom_that_it_replaces": 2.81, "nearest_neighbours": [{"element": "O", "count": 8, "mean_charge": -1.52, "in_the_perfect_crystal": -1.53}]}, "−2": {"guest": 1.6, "atom_that_it_replaces": 2.81, "nearest_neighbours": [{"element": "O", "count": 8, "mean_charge": -1.55, "in_the_perfect_crystal": -1.53}]}}}, "second_code": {"method": "Our DFT code repeated the stable states in r²SCAN as single points on VASP's structures and spins, with its own PAW files and its own energies of the elements. It then searched each for a lower electronic state, with the spin free and the atoms held. The structures, the band edges, any change in a larger supercell and any hydrogen-like estimate are taken from the first calculation, so those aren't checked. For a localised carrier only the closed shell at its structure was repeated, since its energy is taken from that.", "levels_above_valence_band": {"(0/−2)": {"VASP_eV": 5.09, "dft_eV": 5.18, "difference_as_percent_of_the_gap": 1.3}}, "formation_energy_from_the_elements_in_mid_gap": {"VASP_eV": 7.12, "dft_eV": 6.86, "difference_as_percent": -3.6}, "search_by_charge": {"0": "It found no state more than 0.05 eV lower.", "−2": "It found no state more than 0.05 eV lower."}}, "g0w0": {"method": "Our DFT code ran G₀W₀ from r²SCAN, without spin–orbit coupling, on the host's own cell, with a k-mesh of 3×3×3, and on the defect's closed shells, with the supercell's 96 sites and one k-point. A closed shell's quasiparticle gives the level with the atoms held, and our own code corrects that for the cell's size, taking its charge as a point. VASP's energy of the relaxation that follows is added where an electron leaves, and subtracted where one arrives. A level that takes several electrons at once is the mean of its steps. These levels weren't converged in the cell's size or checked against measurements, and a d or f level can depend strongly on the functional from which G₀W₀ starts.", "host's_gap_eV": 8.12, "levels": {"(0/−2)": {"r²SCAN's_level_as_percent_of_HSE06's_gap": 70, "G₀W₀'s_level_above_its_valence_band_eV": 5.33, "as_percent_of_its_gap": 66, "steps": [{"from_charge": 0, "to_charge": -1, "G₀W₀'s_level_with_the_atoms_held_eV": 6.7, "r²SCAN's_relaxation_energy_eV": 1.26, "change_in_a_larger_supercell_eV": -0.01}, {"from_charge": -2, "to_charge": -1, "G₀W₀'s_level_with_the_atoms_held_eV": 4.13, "r²SCAN's_relaxation_energy_eV": 1.15, "change_in_a_larger_supercell_eV": -0.04}]}}}}, "HSE06": {"method": {"name": "HSE06 supercell at one k-point, with the atoms relaxed from where r²SCAN left them after a search in PBEsol, and corrected for its size, with r²SCAN's changes of energy in a larger supercell of 252 atoms", "program": "Our DFT code, after the semilocal runs in VASP 6.6.1, with our own scripts for the search, the relaxations and the size correction", "known_error": "As it's run here, against 18 measured levels of s and p elements on a site (13 in Si or Ge), this method was 0.08 eV off on average, or 9% of the gap (36% at worst), and mostly too high, where guessing mid-gap is 32% off. That passed our mark. The tests of the method as it's run here weren't blind: the calculation, and our rules for which values count, were refined after results on those cases had been seen, though nothing was fitted to them."}, "values": {"stable_charges": null, "transition_levels": null}}, "DD-RSH-CAM": {"method": {"name": "DD-RSH-CAM supercell at one k-point, with the atoms relaxed from where r²SCAN left them after a search in PBEsol, and corrected for its size, with r²SCAN's changes of energy in a larger supercell of 252 atoms", "program": "Our DFT code, after the semilocal runs in VASP 6.6.1, with our own scripts for the search, the relaxations and the size correction", "known_error": "As it's run here, against 16 measured levels of s and p elements on a site (13 in Si or Ge), this method was 0.10 eV off on average, or 10% of the gap (42% at worst), and mostly too high, where guessing mid-gap is 31% off. That passed our mark. It gave no value for 2 more. The tests of the method as it's run here weren't blind: the calculation, and our rules for which values count, were refined after results on those cases had been seen, though nothing was fitted to them."}, "values": {"host_band_gap_eV": 8.89, "stable_charges": null, "transition_levels": [{"charges": "+2/+1", "above_valence_band_eV": null, "below_conduction_band_eV": null}, {"charges": "+1/0", "above_valence_band_eV": null, "below_conduction_band_eV": null}, {"charges": "0/-2", "above_valence_band_eV": 6.18, "below_conduction_band_eV": 2.72}]}}}, "agreement": "This defect has no settled list of stable charges in HSE06 or DD-RSH-CAM, so the functionals aren't compared on those, or on whether it has donor or acceptor levels. The one level that can be compared is (0/−2): r²SCAN and DD-RSH-CAM put it 70% and 70% of the way up their gaps, and differ by under 1% of the gap. Levels that aren't settled in HSE06 and DD-RSH-CAM are left out of this comparison, and may differ more. These results aren't independent: the hybrids start from r²SCAN's structures and spins, or from each other's, and try no other charge, and r²SCAN takes HSE06's band edges.", "formation_energy_from_the_elements_in_mid_gap": {"about": "The guest comes from its element at 0 K, and any atom that it replaces returns to its own, so no compound limits their chemical potentials. The Fermi level is in the middle of HSE06's gap, and each method has its own lowest charge there. The elements have r²SCAN's structures and magnetic orders in each method, but for weak moments and moves worth under 0.05 eV, and any change that r²SCAN found in a larger supercell is added in each. Unless it's noted otherwise, the r²SCAN and rev-vdW-DF2 values are VASP's, shifted by our DFT code's difference from it on single points in r²SCAN. The HSE06 value comes from the same code and supercells as its levels, with no dispersion forces. The rev-vdW-DF2 value comes from single points in VASP on r²SCAN's structures and spins, at each charge within 0.5 eV of the lowest in r²SCAN. HSE06's and rev-vdW-DF2's formation energies haven't been checked against measurements. The shift of VASP's values is 0.25 eV downwards.", "r²SCAN": {"program": "VASP, shifted towards our DFT code", "charge": 0, "energy_eV": 6.86}, "HSE06": {"no_value": "It isn't settled in this method."}, "rev-vdW-DF2": {"program": "VASP, shifted towards our DFT code", "charge": 0, "energy_eV": 6.64}, "agreement": {"on_the_sign": "they agree", "spread_eV": 0.22, "spread_as_percent_of_the_mean_size": 3}}, "explaining_quantities": {"about": "These are for the first supercell, and the charges that came out stable, except those whose energy is only an estimate. Each functional relaxes from the last one's structure, and stops once it's predicted to gain under 8 meV more (16 in r²SCAN, after its first step), so distances may be a few hundredths of an Å off its own minimum, or still the last one's. One k-point can split bonds that should be equal, by as much as 6% for a soft centre in a narrow gap, and so a splitting of that size doesn't show a real distortion. A guest's move off its site may be false too. Orbitals are Kohn–Sham ones at the supercell's one k-point, which misses the band edges, and count from that functional's own valence-band top with no correction for the cell's charge, so they aren't transition levels. The nearest atoms needn't all be bonded.", "host_band_edges_on_r²SCAN's_structure_with_the_mean_potentials_aligned": {"r²SCAN": {"valence_band_top_eV": 0.0, "conduction_band_bottom_eV": 5.95}, "HSE06": {"valence_band_top_eV": -0.82, "conduction_band_bottom_eV": 6.43}}, "host_static_permittivity_in_r²SCAN_principal_values": [11.6, 11.6, 11.6], "r²SCAN": {"moments_and_shares": "within VASP's atomic spheres", "nearest_atoms_of_the_replaced_atom_Å": {"O": [2.11, 2.11, 2.11, 2.11, 2.26, 2.26, 2.26, 2.26]}, "by_charge": {"+1": {"is_settled": false, "nearest_atoms_Å": {"O": [2.06, 2.09, 2.1, 2.11, 2.21, 2.21, 2.28, 2.57]}, "guest_off_its_site_Å": 0.11, "largest_move_of_a_host_atom_Å": 0.2, "percent_of_the_trapped_carrier_on_the_guest": 0}, "0": {"no_atom_moved_in_this_functional": true, "nearest_atoms_Å": {"O": [2.11, 2.11, 2.11, 2.11, 2.28, 2.29, 2.29, 2.29]}, "guest_off_its_site_Å": 0.0, "largest_move_of_a_host_atom_Å": 0.03, "the_cell's_moment_μB": 0, "highest_filled_orbital": {"eV": -0.02, "percent_on_the_guest": 0}, "lowest_empty_orbital": {"eV": 4.72, "percent_on_the_guest": 51}}, "-2": {"nearest_atoms_Å": {"O": [2.29, 2.3, 2.3, 2.3, 2.52, 2.52, 2.52, 2.52]}, "guest_off_its_site_Å": 0.0, "largest_move_of_a_host_atom_Å": 0.26, "the_cell's_moment_μB": 0, "highest_filled_orbital": {"eV": 3.47, "percent_on_the_guest": 51}, "lowest_empty_orbital": {"eV": 5.92, "percent_on_the_guest": 0}}}}, "HSE06": {"moments_and_shares": "Hirshfeld's and Voronoi's, in our DFT code", "nearest_atoms_of_the_replaced_atom_Å": {"O": [2.12, 2.12, 2.12, 2.12, 2.26, 2.26, 2.26, 2.26]}, "by_charge": {"+2": {"is_settled": false, "nearest_atoms_Å": {"O": [2.01, 2.02, 2.09, 2.12, 2.17, 2.2, 2.33, 2.62]}, "guest_off_its_site_Å": 0.28, "largest_move_of_a_host_atom_Å": 0.94, "the_cell's_moment_μB": 0, "highest_filled_orbital": {"eV": -0.05, "percent_on_the_guest": 0}, "lowest_empty_orbital": {"eV": 5.0, "percent_on_the_guest": 3}}, "0": {"is_settled": false, "nearest_atoms_Å": {"O": [2.09, 2.09, 2.09, 2.09, 2.27, 2.27, 2.27, 2.28]}, "guest_off_its_site_Å": 0.0, "largest_move_of_a_host_atom_Å": 0.03, "the_cell's_moment_μB": 0, "highest_filled_orbital": {"eV": -0.01, "percent_on_the_guest": 0}, "lowest_empty_orbital": {"eV": 6.11, "percent_on_the_guest": 37}}, "-2": {"is_settled": false, "nearest_atoms_Å": {"O": [2.29, 2.29, 2.29, 2.29, 2.51, 2.51, 2.51, 2.51]}, "guest_off_its_site_Å": 0.0, "largest_move_of_a_host_atom_Å": 0.25, "the_cell's_moment_μB": 0, "highest_filled_orbital": {"eV": 3.95, "percent_on_the_guest": 42}, "lowest_empty_orbital": {"eV": 7.19, "percent_on_the_guest": 0}}}}, "DD-RSH-CAM": {"moments_and_shares": "Hirshfeld's and Voronoi's, in our DFT code", "nearest_atoms_of_the_replaced_atom_Å": {"O": [2.13, 2.13, 2.13, 2.13, 2.26, 2.26, 2.26, 2.26]}, "by_charge": {"+2": {"is_settled": false, "nearest_atoms_Å": {"O": [2.0, 2.02, 2.07, 2.12, 2.16, 2.19, 2.36, 2.62]}, "guest_off_its_site_Å": 0.28, "largest_move_of_a_host_atom_Å": 0.97, "the_cell's_moment_μB": 0, "highest_filled_orbital": {"eV": -0.05, "percent_on_the_guest": 0}, "lowest_empty_orbital": {"eV": 7.1, "percent_on_the_guest": 23}}, "+1": {"is_settled": false, "nearest_atoms_Å": {"O": [2.03, 2.1, 2.1, 2.1, 2.14, 2.16, 2.25, 2.78]}, "guest_off_its_site_Å": 0.19, "largest_move_of_a_host_atom_Å": 0.35, "the_cell's_moment_μB": 1, "moment_on_the_guest_μB": 0.01, "highest_filled_orbital": {"eV": -0.04, "percent_on_the_guest": 0}, "lowest_empty_orbital": {"eV": 3.63, "percent_on_the_guest": 1}}, "0": {"is_settled": false, "nearest_atoms_Å": {"O": [2.1, 2.1, 2.1, 2.1, 2.27, 2.27, 2.28, 2.28]}, "guest_off_its_site_Å": 0.0, "largest_move_of_a_host_atom_Å": 0.03, "the_cell's_moment_μB": 0, "highest_filled_orbital": {"eV": -0.02, "percent_on_the_guest": 0}, "lowest_empty_orbital": {"eV": 7.7, "percent_on_the_guest": 38}}, "-2": {"is_settled": false, "nearest_atoms_Å": {"O": [2.3, 2.31, 2.31, 2.31, 2.51, 2.51, 2.51, 2.51]}, "guest_off_its_site_Å": 0.0, "largest_move_of_a_host_atom_Å": 0.26, "the_cell's_moment_μB": 0, "highest_filled_orbital": {"eV": 4.37, "percent_on_the_guest": 44}, "lowest_empty_orbital": {"eV": 8.83, "percent_on_the_guest": 0}}}}}, "structure": {"host": {"relaxed_in": "r²SCAN", "relaxed_by": "our DFT code", "origin_choice": 2, "cell": {"a": 6.581, "c": 5.971}, "sites": [["Hf", "4a", 0, 0.75, 0.125], ["Si", "4b", 0, 0.25, 0.375], ["O", "16h", 0, 0.0654, 0.1948]], "starting_structure": "a measured one from the Crystallography Open Database"}, "defect_in_r²SCAN": {"supercell_vectors_Å": [[6.581, -6.581, 5.971], [6.581, 6.581, 5.971], [-6.581, -6.581, 5.971]], "the_16_nearest_atoms_from_the_guest_by_charge_Å": {"+1, not settled": [["O", 0.01, -2.04, 0.31], ["O", -2.02, 0.08, -0.52], ["O", 2.03, 0.09, -0.52], ["O", 0.01, 2.09, 0.24], ["O", -1.22, 0.04, 1.84], ["O", 1.23, 0.04, 1.84], ["O", 0.01, -1.14, -1.98], ["O", 0.0, 1.33, -2.2], ["Si", 0.0, 0.04, 2.91], ["Si", 0.01, -0.05, -3.15], ["Si", 0.0, -3.25, 1.4], ["Si", 0.01, 3.29, 1.37], ["Hf", -3.3, 0.05, 1.4], ["Hf", 3.31, 0.05, 1.4], ["Hf", 0.01, -3.25, -1.59], ["Si", -3.26, 0.05, -1.6]], "0": [["O", 0.0, -2.07, 0.39], ["O", -2.07, 0.0, -0.39], ["O", 0.0, 2.07, 0.39], ["O", 2.07, 0.0, -0.39], ["O", 0.0, 1.23, -1.93], ["O", 1.23, 0.0, 1.93], ["O", 0.0, -1.23, -1.93], ["O", -1.23, 0.0, 1.93], ["Si", 0.0, 0.0, 2.99], ["Si", 0.0, 0.0, -3.0], ["Si", -3.27, 0.0, -1.49], ["Si", 0.0, -3.28, 1.49], ["Si", 0.0, 3.28, 1.49], ["Si", 3.28, 0.0, -1.49], ["Hf", 0.0, 3.29, -1.5], ["Hf", 3.29, 0.0, 1.5]], "-2": [["O", 0.0, -2.27, 0.36], ["O", 2.27, -0.01, -0.36], ["O", -2.27, -0.01, -0.36], ["O", 0.0, 2.27, 0.35], ["O", 1.32, 0.0, 2.14], ["O", 0.0, -1.32, -2.14], ["O", -1.33, 0.0, 2.14], ["O", 0.0, 1.33, -2.14], ["Si", 0.0, 0.0, 3.04], ["Si", 0.0, 0.0, -3.05], ["Hf", 3.26, 0.0, 1.49], ["Hf", 0.0, -3.27, -1.49], ["Hf", -3.27, 0.0, 1.49], ["Hf", 0.0, 3.27, -1.49], ["Si", 0.0, -3.37, 1.51], ["Si", 3.37, 0.0, -1.51]]}}}, "notes": {"on all the methods": ["Charges from +2 to −2 were calculated, in a supercell of 96 atoms whose images lie 11.1 Å apart. There, at one mean-value k-point, away from Γ, VASP relaxed 35 defect structures with PBEsol, and then, with r²SCAN, the best at each charge that the defect held. A relaxation stops, often at its first step in the second functional, once it is predicted to gain under 4 meV more in the first or 8 meV in the second (16 after its first step), and that gain is counted. One that runs out of steps may have up to 50 meV left. The size correction (after Kumagai and Oba) uses a static permittivity of 11.6. Of the structures in PBEsol, 12 began from random distortions, at charges of 0, −1 and −2. Where PBEsol left other forms near the best there, the lowest few were relaxed in r²SCAN too. Last, one in PBEsol began from the best structure of a nearby charge. That stage found no clearly lower state that is counted.", "An electron that might trap itself beside it wasn't sought.", "Every value leaves out spin–orbit coupling, which in r²SCAN hardly changes the host's gap.", "The host was relaxed with its symmetry kept. On a coarser k-mesh that both codes took, VASP's gap with the supercell's PAW files differs from our DFT code's in HSE06 by −0.108 eV (−1.5%), and in DD-RSH-CAM by −0.195 eV (−2.2%). The conduction-band bottom is set by our DFT code's gap, so depths below it from VASP's cells would change by as much against VASP's own.", "DD-RSH-CAM's share of exact exchange comes from the electronic permittivity in r²SCAN, and wasn't made self-consistent. Fitted to the screening in the random-phase approximation on r²SCAN's bands, its inverse range is 1.49 Å⁻¹.", "The search can still miss a lower structure. In 91 settled defects of a random sample, twelve further random starting structures at each charge that they held lowered the least energy at some Fermi level by over 0.1 eV in 11, in r²SCAN's first supercell. The median of those falls was 0.4 eV (17% of the gap), and the largest 1.9 eV. Counting unstable charges too, 27 of 424 states fell by over 0.1 eV. This record's values include no such further random structures.", "To scale any error here, 0.1 eV is 1.4% of this crystal's gap in HSE06. The tests and other runs of ours that the methods' notes cite mostly used earlier builds of the programs."], "on r²SCAN": ["Aligned by the mean electrostatic potential, HSE06's valence-band top lies 0.82 eV below r²SCAN's, and its conduction-band bottom 0.48 eV above r²SCAN's, whose gap is 5.95 eV with the supercell's settings. Unless it is said below, a deep level stays put while those edges move, so its depth changes by that edge's shift.", "With r²SCAN, VASP also relaxed the states that are stable or nearly so in a larger supercell, of 252 atoms whose images lie 14.5 Å apart, and corrected them likewise. That changed their energies by −0.08 eV at +1 with the hole trapped, 0.00 eV at 0, −0.01 eV at −1 and −0.05 eV at −2. The results include those changes, while the structures and the relaxation that follows a capture are the first cell's. Any other charge takes the change of the nearest one that was repeated without a trapped carrier. Counting from the valence-band top, the first cell alone gave (+1/0) at 0.42 eV; (0/−2) at 5.11 eV. Not all of that is settled.", "The level (0/−2) takes more than one electron at once, but there the charge −1 lies 0.03 eV higher, so near that a negative U isn't shown.", "At a charge of 0, it has 8 O at 2.11 to 2.29 Å, where Hf had 8 O at 2.12 to 2.26 Å. At a charge of −2, it has 8 O at 2.29 to 2.52 Å, where Hf had 8 O at 2.12 to 2.26 Å. At a charge of +1 the defect has the localised hole. 71% of its orbital is on one O. The O's bond to Si, of 1.63 Å, lengthens by 0.04 Å, its bond to Hf, of 2.11 Å, lengthens by 0.10 Å, and its bond to Sn, of 2.28 Å, lengthens by 0.28 Å. The O moves 0.20 Å relative to those neighbours.", "At a charge of +2 it or the atoms near it can rearrange, but the best such structure that was found misses being stable by 0.76 eV where it comes nearest: it has 7 O at 2.02 to 2.31 Å, where Hf had 8 O at 2.12 to 2.26 Å (of which 1 O is now 2.62 Å away), and lies 0.3 Å off the site, and one O atom has moved 0.9 Å off its site, and two O have formed a bond of 1.53 Å.", "At a charge of −2 the defect can capture a hole from the valence-band top, which frees 5.05 eV. The atoms then move, by 1.7 amu^½ Å in mass-weighted distance, and give 1.15 eV to phonons, so the emission peaks at 3.90 eV. Of that relaxation, 0.31 eV is the correction for the cell's size, mostly for the ions' polarisation beyond it. The motion and its forces are only those within the cell. By the forces that set off that motion, the phonons' mean energy is 76 meV, and so the Huang–Rhys factor is 15. That makes the band 0.70 eV wide at half its height in the cold, and 0.74 eV at 300 K. The two states' parabolas cross 3.3 eV up, which is the classical barrier to capture without light. Any error in HSE06's gap passes into these energies. This capture is at the level (−1/−2), 5.05 eV above the valence-band top and 2.19 eV below the conduction-band bottom. That isn't among the levels above, since the state at a charge of −1 misses being stable by 0.03 eV where it comes nearest. In that state, with one unpaired electron and 52% of the atoms' spin on one Sn, it has 8 O at 2.20 to 2.41 Å, where Hf had 8 O at 2.12 to 2.26 Å. Stiff modes rule the phonons' mean energy, so the Huang–Rhys factor is a lower bound. The hole is taken from its band's edge, though by this method it first traps itself in this crystal, by 0.36 eV, which would lower the zero-phonon line by as much. In our tests of an earlier version of this method in GaN, emission peaks were 0.15 to 0.9 eV too low, or 4 to 26% of its gap.", "A hole traps itself beside it by 0.50 eV, and in the perfect crystal by 0.36 eV, so the defect hardly binds it, and the energy and levels at a charge of +1 aren't counted.", "These numbers aren't settled, and are only for information. With the Fermi level at the valence-band top, the formation energy came out at 1.08 eV at a charge of +2 and 0.32 eV at +1. A localised carrier's energy is from an orbital of the distorted cell without it, and moves with its band edge from r²SCAN to HSE06. Counted from the valence-band top, the runs put the level (+1/0) at 0.50 eV.", "O₂ is taken as no richer than at 1000 K and 1 bar, and all else is at 0 K. With the Fermi level less than 1.74 eV below the conduction-band bottom its energy is below zero, so it would form until it had pushed the Fermi level back.", "HSE06 often makes so wide a gap too narrow, by a few tenths of an eV or, in the widest, by over 2 eV, so levels may lie further from one edge or both than is given, and one just inside the true gap may be missed. The edges' error also passes into the formation energies of charged states, and of those with a shallow or localised carrier.", "The chemical potentials rest on energies at 0 K in r²SCAN, by our DFT code, of the elements, the host and any competing phases, each relaxed within its symmetry and searched for lower magnetic states in small cells. Those phases were picked from lists of known and predicted crystals by earlier calculations and learned potentials' estimates, so one may have been missed. Unmeasured cells that seem to be only the host with a little of the guest weren't counted.", "The formation energy depends only on the difference between the two chemical potentials, and other pairs may give the same.", "Only the nearest neighbours are listed, so longer bonds may be left out."], "on HSE06": ["Our DFT code then relaxed the perfect cell and five of the defect's structures in HSE06, on the same lattice. The perfect cell's atoms moved by up to 0.01 Å, which gained 0.07 eV, and the defect's structures were given the same moves beforehand. The valence-band top and the gap of 7.24 eV are HSE06's by our DFT code for the crystal's own cell, whose atoms were relaxed likewise, but on a k-mesh and with its symmetry kept. That hardly changed the gap.", "At each structure's end our DFT code searched for a lower electronic state, with the net spin free. The atoms were held in that search, so it can miss a state that is lower only once they have moved. For the states that count it found none more than 0.03 eV lower.", "With r²SCAN, VASP also relaxed the states that are stable or nearly so in a larger supercell, of 252 atoms whose images lie 14.5 Å apart, and corrected them likewise. That changed their energies by −0.08 eV at +1, 0.00 eV at 0, −0.01 eV at −1 and −0.05 eV at −2. HSE06 wasn't run in that cell, and its energies at those charges are given the same changes. Any other charge takes the change of the nearest one that was repeated without a trapped carrier. Where its own hole is spread and not trapped, that state takes the change of the one without it.", "Its levels in HSE06 aren't settled, since the study in r²SCAN, with self-interaction taken out, traps a hole on it, and the hybrid binds it less than that study does, and by under 0.6 eV if at all, starting from a structure from that study.", "Counting from the valence-band top, the study from r²SCAN's energies, in the same gap, has (+1/0) at 0.50 eV; (0/−2) at 5.09 eV. That study's energy at a charge of +1 isn't plain r²SCAN's, whose self-interaction tends to spread a carrier. The trapped hole's energy is taken from its orbital, as calculated in the same structure without that carrier. Not all of that study's levels are settled.", "These further numbers aren't settled. By HSE06's own states, at +2, +1, 0, −1 and −2, (+1/0) lies 0.14 eV above the valence-band top, and (0/−2) lies 2.13 eV below the conduction-band bottom."], "on DD-RSH-CAM": ["Our DFT code then relaxed the perfect cell and five of the defect's structures in DD-RSH-CAM, on the same lattice. The perfect cell's atoms moved by up to 0.01 Å, which gained 0.30 eV, and the defect's structures were given the same moves beforehand. The valence-band top and the gap of 8.89 eV are DD-RSH-CAM's by our DFT code for the crystal's own cell, whose atoms were relaxed likewise, but on a k-mesh and with its symmetry kept. That narrowed the gap by 0.03 eV. DD-RSH-CAM's share of exact exchange falls from 100% at short range to 27% at long range, which is the inverse of the crystal's electronic permittivity, and is half way between at 0.3 Å. Where a band edge is made of d levels whose shell isn't full, DD-RSH-CAM's gap can be far too wide: by 1 to 3 eV in the monoxides from MnO to NiO (Liu et al., 2020, J. Phys.: Condens. Matter 32, 015502). In our tests it is 0.7 eV too wide in TiO₂, whose shell is empty, and in LiCoO₂, whose cobalt has no moment, it is 6.5 eV where HSE06 gives 4.2.", "The study in r²SCAN has these doubts. A hole traps itself beside it by 0.50 eV, and in the perfect crystal by 0.36 eV, so the defect hardly binds it, and the energy and levels at a charge of +1 aren't counted. The hybrid started only from its structures, so a level beside a charge of +1 isn't settled here either.", "At each structure's end our DFT code searched for a lower electronic state, with the net spin free. The atoms were held in that search, so it can miss a state that is lower only once they have moved. For the states that count it found none more than 0.03 eV lower.", "With r²SCAN, VASP also relaxed the states that are stable or nearly so in a larger supercell, of 252 atoms whose images lie 14.5 Å apart, and corrected them likewise. That changed their energies by −0.08 eV at +1, 0.00 eV at 0, −0.01 eV at −1 and −0.05 eV at −2. DD-RSH-CAM wasn't run in that cell, and its energies at those charges are given the same changes. Any other charge takes the change of the nearest one that was repeated without a trapped carrier. Where its own hole is spread and not trapped, that state takes the change of the one without it.", "As the Fermi level rises through the gap, the defect's charge seems to go from +2 to +1, then 0, then −2. (+2/+1) isn't settled, and came out 0.93 eV above the valence-band top and 7.96 eV below the conduction-band bottom. (+1/0) isn't settled, and came out 1.29 eV above the valence-band top and 7.61 eV below the conduction-band bottom. (0/−2) lies 6.18 eV above the valence-band top and 2.72 eV below the conduction-band bottom. It takes more than one electron at once, but there the charge −1 lies 0.09 eV higher, so near that a negative U isn't shown.", "Counting from the valence-band top, the study from r²SCAN's energies, in HSE06's gap of 7.2 eV, has (+1/0) at 0.50 eV; (0/−2) at 5.09 eV. That puts (+1/0) 6.74 eV and (0/−2) 2.16 eV below HSE06's conduction-band bottom. That study's energy at a charge of +1 isn't plain r²SCAN's, whose self-interaction tends to spread a carrier. The trapped hole's energy is taken from its orbital, as calculated in the same structure without that carrier. Not all of that study's levels are settled.", "At a charge of 0, it has 8 O at 2.10 to 2.28 Å, where Hf had 8 O at 2.13 to 2.26 Å. At a charge of +1, with one unpaired electron and 77% of the atoms' spin on one O, it has 7 O at 2.03 to 2.25 Å, where Hf had 8 O at 2.13 to 2.26 Å (of which 1 O is now 2.78 Å away). At a charge of +2, it has 7 O at 2.00 to 2.36 Å, where Hf had 8 O at 2.13 to 2.26 Å (of which 1 O is now 2.62 Å away), and lies 0.3 Å off the site, and one O atom has moved 1.0 Å off its site, and two O have formed a bond of 1.43 Å. At a charge of −2, it has 8 O at 2.30 to 2.51 Å, where Hf had 8 O at 2.13 to 2.26 Å.", "The defect's own relaxation in DD-RSH-CAM gained 0.17 eV at +2, 0.13 eV at +1, 0.04 eV at 0, 0.01 eV at −1 and 0.01 eV at −2. With self-interaction taken out, the study in r²SCAN traps a hole 0.50 eV from the valence-band top, at a charge of +1. Methods can differ by half an eV or more on such a carrier, even on one structure.", "The following capture's numbers are only for information, and aren't settled, since one of its two states isn't counted as stable. At a charge of −2 the defect can capture a hole from the valence-band top, which frees 6.08 eV. The atoms then move, by 1.7 amu^½ Å in mass-weighted distance, and give 1.26 eV to phonons, so the emission peaks at 4.83 eV. Of that relaxation, 0.33 eV is the correction for the cell's size, mostly for the ions' polarisation beyond it. The motion and its forces are only those within the cell. By the forces that set off that motion, the phonons' mean energy is 77 meV, and so the Huang–Rhys factor is 16. That makes the band 0.73 eV wide at half its height in the cold, and 0.77 eV at 300 K. The two states' parabolas cross 4.6 eV up, which is the classical barrier to capture without light. Any error in DD-RSH-CAM's gap passes into these energies. This capture is at the level (−1/−2), 6.08 eV above the valence-band top and 2.81 eV below the conduction-band bottom. That isn't among the levels above, since the state at a charge of −1 misses being stable by 0.09 eV where it comes nearest. In that state, with one unpaired electron and 46% of the atoms' spin on one Sn, it has 8 O at 2.20 to 2.39 Å, where Hf had 8 O at 2.13 to 2.26 Å.", "The search can miss holes that are trapped on separate anions, and the hybrid was given a further start for them only where its notes say so, on one choice of atoms. So a state with several holes may lie lower than any here, by some tenths of an eV or more, which would move or add levels on the valence band's side.", "At a charge of +2, some of the holes are in a bond between the host's own O atoms. In DD-RSH-CAM the lowest such bond that we found in the perfect crystal, calculated likewise, has its own level (+2/0) 0.98 eV above the valence-band top.", "This Sn has no valence electron left to give once the defect's charge is 0, so at +2 the further holes are on the host's atoms.", "Only the nearest neighbours are listed, so longer bonds may be left out."]}, "run_times": ["HSE06 single point, with a search for lower states, in our DFT code (96 atoms): 658 s on 8 vCPUs (AMD EPYC).", "HSE06 relaxation, with a search for lower states, in our DFT code, 6 runs (96 atoms): 410 to 3,938 s each on 8 vCPUs (AMD EPYC, Intel Xeon).", "HSE06 band edges of the host in our DFT code (12 atoms): 18 s on 16 vCPUs (AMD EPYC).", "HSE06 relaxation of the host's own cell in our DFT code (12 atoms): 39 s on 8 vCPUs (AMD EPYC).", "HSE06 band edges of the host in our DFT code (12 atoms): 88 s on 8 vCPUs (Intel Xeon).", "DD-RSH-CAM single point, with a search for lower states, in our DFT code, 2 runs (96 atoms): 839 to 1,036 s each on 8 vCPUs (AMD EPYC).", "DD-RSH-CAM relaxation, with a search for lower states, in our DFT code, 6 runs (96 atoms): 620 to 15,037 s each on 8 vCPUs (AMD EPYC, Intel Xeon).", "DD-RSH-CAM band edges of the host in our DFT code (12 atoms): 33 s on 16 vCPUs (AMD EPYC).", "DD-RSH-CAM relaxation of the host's own cell in our DFT code (12 atoms): 637 s on 8 vCPUs (Intel Xeon).", "DD-RSH-CAM band edges of the host in our DFT code (12 atoms): 148 s on 8 vCPUs (Intel Xeon).", "r²SCAN single point, with a search for lower states, in our DFT code, 4 runs (96 atoms): 58 to 104 s each on 8 vCPUs (AMD EPYC).", "r²SCAN single point of a reference in our DFT code, 2 runs (2 atoms): 3 to 7 s each on 8 vCPUs (AMD EPYC).", "G₀W₀ of the host in our DFT code (12 atoms): 10 s on 16 vCPUs (AMD EPYC).", "G₀W₀ of a doped supercell in our DFT code, 2 runs (96 atoms): 109 to 116 s each on 16 vCPUs (Intel Xeon)."]}